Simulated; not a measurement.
{"material": "amorphous SiO₂/largely crystalline HfO₂ with an oxide layer of W, at 3.6×10¹⁴ cations/cm²", "family": "thinner and thicker dipole layers between amorphous silica and largely crystalline hafnia", "design": {"dopant": "W", "codopant": null, "share": 50, "cations": 4}, "added_cations_1e14_per_cm2": {"W": 3.63}, "method": "Learned potentials made this structure. NEP89 quenched the two films, and PET-MAD relaxed them, and then, with every mass set to 25 u, melted the middle of the stack at 5000 K, held it at 3200 K for 4.5 ps, cooled it to 1400 K in 9 ps and then to 100 K, and relaxed it. r²SCAN at 500 eV (PAW, Γ point, dipole correction) then relaxed it for up to 12 steps, towards 0.12 eV/Å. Atoms tagged 0 stayed where the potentials put them, and those tagged 2 moved as one body. The undoped stacks' and crystalline oxides' values were calculated beforehand in the DFT code, with the same PAW files. A threshold shift is the vacuum step of a blank, which is the same stack with a layer of HfO₂, less this stack's. The blank's layer has as many cations as this one. What HSE06 adds to the blank is taken from a blank with eight. No cell was tested for whether bonds still join the silica to the hafnia.", "check_against_measurements": "At this dose the method failed its check. With La, Al and Y, mean shifts from the blank were 0.165 V off, where predicting no shift gives 0.166, though the three came out in the measured order. From the stack with no layer, which wasn't the check's zero, they were 0.05 V off. The measured values were interpolated or scaled from other doses, and the other elements and quantities are unchecked at this one. No measured shift was compared for W.", "limits": "There is no silicon channel, gate metal or fixed charge, and the layer was put at the interface by hand. The potentials have no explicit long-range electrostatics. PET-MAD's energies favour large dipoles more than r²SCAN's do, so it probably exaggerates differences between layers. The slab's free faces can set its gap. The melt's height is fixed by an assumed volume for each oxide, which the added thickness mostly repeats.", "note": "This is one small glass. Its step scatters from glass to glass by 0.6 to 1.2 V, depending on the layer, so only the mean of many is a prediction. A state's shares are as the DFT code divides it among the atoms, and another division would give other shares.", "zero_of_the_shifts": "The blank only adds HfO₂ to HfO₂, which should shift nothing, yet its vacuum step lies 0.21 ± 0.05 V from that of the stack with no layer, for an unknown cause. So the zero of these shifts is unsure by about that much, and those from the blank were mostly more negative than the measured ones. This layer's mean shift is negative from the blank and positive from the stack with no layer, so the calculation doesn't show which way it moves a threshold.", "threshold_shift_of_all_cells_V": {"mean": -0.189, "standard_error": 0.075, "cells": 126, "mean_from_the_stack_with_no_layer": 0.023}, "r2SCAN": {"vacuum_step_hafnia_less_silica_eV": -0.832, "slab_gap_eV": 3.544, "highest_filled_state_shares": {"O": 0.93, "Si": 0.07, "Hf": 0.0, "W": 0.0}, "lowest_empty_state_shares": {"O": 0.36, "Si": 0.0, "Hf": 0.09, "W": 0.55}, "threshold_shift_V": -0.764, "largest_force_left_eV_per_angstrom": 0.103, "dopants": {"W": {"effective_coordination_number": 4.69, "oxygen_bond_angstrom": 1.845, "share_of_its_oxygens_on_Si": 0.24, "share_of_its_oxygens_on_Hf": 0.71}}, "Si_O_Si_bridges": 44, "oxygens_on_one_Si": 7, "O_O_bonds": 0}, "structure_from_the_learned_potentials": {"cell_angstrom": [10.5, 10.5, 29.0], "elements": "O O Si O O O O O O Si Si O Si Si Si O O O Si O O O Si O O O Si Si O O Si O O O Si O Si O O Si O O O O O Si O Si O Si Si O O Si Si Si O O O O O Si O O O O Si Si O O O O Hf O O Hf Hf O O Hf O O O Hf O O O O O O O O O Hf O O O Hf Hf O O Hf O Hf O O Hf O Hf O Hf O O O Hf O Hf Hf O O O O O Hf Hf O Hf Hf Hf Hf O O O O O O Hf O O O O Hf O O O W O O O W O O O O O O W O O W", "tags": "0111101110000010111110111110000101101110001000100110001101101110110101012112212111112221121122221122211112222121211112222211211211111122112222221111111111111111", "positions_angstrom": [[4.499, 5.243, 8.219], [1.805, 2.519, 10.036], [4.16, 3.941, 12.552], [6.186, 9.086, 13.789], [3.845, 10.317, 12.406], [5.368, 9.921, 8.049], [3.898, 10.109, 18.115], [9.569, 0.41, 10.572], [10.309, 6.303, 10.554], [0.792, 3.009, 8.87], [7.914, 2.068, 6.595], [8.447, 5.785, 8.729], [2.76, 0.124, 5.855], [0.438, 2.083, 6.085], [8.743, 6.586, 10.121], [2.792, 8.955, 5.442], [1.758, 6.54, 12.389], [8.69, 8.251, 10.032], [0.294, 7.016, 11.948], [7.882, 6.043, 11.423], [0.16, 8.642, 11.694], [0.823, 3.657, 5.7], [4.292, 9.286, 11.244], [6.002, 1.265, 10.012], [8.278, 9.553, 12.32], [7.94, 2.521, 11.24], [1.632, 2.635, 11.665], [3.788, 9.513, 8.243], [1.086, 4.467, 8.151], [6.609, 2.054, 5.59], [2.963, 7.455, 6.273], [3.848, 7.931, 11.933], [4.731, 3.863, 5.965], [5.304, 3.191, 11.654], [4.382, 6.459, 9.239], [4.02, 1.155, 5.437], [3.249, 6.484, 11.8], [1.745, 10.18, 14.287], [5.899, 9.396, 11.185], [8.201, 5.135, 7.272], [9.337, 1.757, 5.842], [6.716, 5.608, 6.703], [0.006, 2.588, 11.932], [8.079, 3.522, 7.3], [2.84, 0.066, 7.474], [6.01, 0.874, 8.465], [5.494, 7.456, 9.5], [5.057, 2.26, 6.123], [9.622, 5.495, 6.502], [9.421, 2.043, 10.813], [6.399, 2.027, 11.375], [3.342, 8.028, 7.75], [1.396, 0.926, 5.395], [5.08, 5.308, 6.69], [2.978, 0.488, 13.566], [8.317, 5.854, 13.015], [7.493, 1.018, 7.786], [2.167, 1.564, 12.699], [4.346, 5.542, 12.533], [1.676, 6.366, 6.289], [3.161, 6.101, 10.206], [6.701, 9.864, 12.501], [9.802, 2.923, 9.513], [4.261, 6.503, 5.892], [3.517, 9.596, 9.846], [9.804, 6.522, 13.126], [0.707, 5.04, 6.639], [9.312, 9.357, 11.091], [0.707, 1.94, 7.667], [2.62, 3.874, 11.996], [5.08, 1.998, 7.736], [6.472, 0.981, 12.607], [9.04, 4.654, 22.066], [5.533, 2.184, 19.692], [5.688, 7.375, 19.458], [3.788, 2.067, 23.172], [7.288, 2.068, 23.174], [2.554, 2.42, 19.148], [5.537, 6.016, 23.547], [2.212, 8.875, 18.363], [5.567, 10.141, 19.982], [2.068, 7.475, 19.884], [9.131, 4.962, 19.904], [9.014, 8.868, 17.646], [0.284, 8.791, 21.79], [9.041, 3.212, 23.596], [3.788, 8.79, 21.787], [3.698, 4.656, 18.121], [8.333, 4.306, 13.502], [3.792, 6.068, 21.588], [1.989, 4.971, 19.939], [4.672, 1.959, 17.206], [7.282, 8.789, 21.789], [9.033, 9.903, 22.073], [7.286, 6.07, 21.588], [9.034, 0.768, 23.546], [1.8, 10.399, 16.908], [0.298, 6.465, 19.47], [5.536, 9.906, 22.076], [7.293, 3.54, 21.78], [2.037, 3.21, 23.589], [0.073, 0.966, 19.414], [9.948, 0.238, 17.5], [8.931, 3.604, 18.267], [8.863, 7.47, 19.27], [0.289, 6.071, 21.587], [5.541, 4.656, 22.065], [5.537, 0.771, 23.552], [0.285, 7.313, 23.176], [9.084, 10.131, 19.883], [3.787, 7.314, 23.176], [0.404, 8.068, 18.069], [9.032, 8.458, 23.6], [5.501, 4.908, 19.947], [8.593, 2.775, 14.74], [2.204, 3.36, 16.424], [7.343, 6.227, 19.543], [0.287, 2.067, 23.17], [2.036, 6.014, 23.542], [3.791, 3.538, 21.778], [2.037, 0.768, 23.543], [0.284, 0.819, 21.587], [5.531, 8.295, 16.2], [7.293, 0.921, 19.447], [7.283, 7.314, 23.177], [1.917, 10.303, 19.853], [5.638, 3.667, 18.228], [2.036, 9.902, 22.071], [5.423, 8.868, 18.177], [3.737, 6.192, 19.488], [7.212, 9.846, 18.08], [8.958, 2.153, 19.795], [0.561, 5.186, 17.893], [10.016, 1.315, 14.89], [3.794, 0.819, 21.589], [2.036, 8.457, 23.599], [3.91, 1.037, 19.51], [3.673, 7.564, 17.955], [7.284, 0.82, 21.59], [0.289, 3.54, 21.776], [5.534, 8.461, 23.605], [2.04, 4.654, 22.065], [9.037, 6.016, 23.545], [5.539, 3.214, 23.591], [7.275, 4.918, 18.069], [7.047, 8.163, 15.251], [7.317, 2.376, 17.963], [3.956, 1.007, 14.745], [10.289, 8.859, 15.682], [5.044, 2.446, 15.487], [4.276, 3.387, 14.038], [7.396, 6.729, 14.047], [0.316, 2.696, 18.294], [9.098, 3.689, 16.265], [7.985, 9.614, 15.563], [6.731, 1.973, 15.08], [0.502, 10.44, 15.676], [5.487, 4.065, 16.156], [7.956, 7.374, 16.699], [1.891, 3.824, 18.045]]}, "structure_after_r2SCAN": {"cell_angstrom": [10.5, 10.5, 29.0], "elements": "O O Si O O O O O O Si Si O Si Si Si O O O Si O O O Si O O O Si Si O O Si O O O Si O Si O O Si O O O O O Si O Si O Si Si O O Si Si Si O O O O O Si O O O O Si Si O O O O Hf O O Hf Hf O O Hf O O O Hf O O O O O O O O O Hf O O O Hf Hf O O Hf O Hf O O Hf O Hf O Hf O O O Hf O Hf Hf O O O O O Hf Hf O Hf Hf Hf Hf O O O O O O Hf O O O O Hf O O O W O O O W O O O O O O W O O W", "tags": "0111101110000010111110111110000101101110001000100110001101101110110101012112212111112221121122221122211112222121211112222211211211111122112222221111111111111111", "positions_angstrom": [[4.499, 5.243, 8.219], [1.762, 2.499, 10.064], [4.125, 3.985, 12.518], [6.114, 9.156, 13.833], [3.689, 10.457, 12.347], [5.368, 9.921, 8.049], [3.776, 10.032, 18.143], [9.496, 0.452, 10.606], [10.265, 6.345, 10.547], [0.792, 3.009, 8.87], [7.914, 2.068, 6.595], [8.447, 5.785, 8.729], [2.76, 0.124, 5.855], [0.438, 2.083, 6.085], [8.698, 6.614, 10.114], [2.792, 8.955, 5.442], [1.707, 6.553, 12.355], [8.64, 8.283, 10.029], [0.241, 7.05, 11.944], [7.843, 6.054, 11.409], [0.098, 8.679, 11.706], [0.823, 3.657, 5.7], [4.192, 9.361, 11.281], [5.971, 1.259, 10.009], [8.198, 9.549, 12.324], [7.88, 2.588, 11.178], [1.552, 2.68, 11.69], [3.788, 9.513, 8.243], [1.086, 4.467, 8.151], [6.609, 2.054, 5.59], [2.963, 7.455, 6.273], [3.749, 8.017, 11.998], [4.731, 3.863, 5.965], [5.259, 3.226, 11.611], [4.426, 6.473, 9.237], [4.02, 1.155, 5.437], [3.204, 6.553, 11.781], [1.674, 10.165, 14.313], [5.796, 9.434, 11.23], [8.201, 5.135, 7.272], [9.337, 1.757, 5.842], [6.716, 5.608, 6.703], [-0.079, 2.686, 11.91], [8.079, 3.522, 7.3], [2.84, 0.066, 7.474], [6.01, 0.874, 8.465], [5.591, 7.411, 9.479], [5.057, 2.26, 6.123], [9.622, 5.495, 6.502], [9.364, 2.095, 10.787], [6.357, 2.063, 11.352], [3.342, 8.028, 7.75], [1.396, 0.926, 5.395], [5.08, 5.308, 6.69], [2.847, 0.541, 13.579], [8.267, 5.882, 13.006], [7.493, 1.018, 7.786], [1.974, 1.642, 12.81], [4.308, 5.587, 12.466], [1.676, 6.366, 6.289], [3.152, 6.23, 10.172], [6.633, 9.899, 12.526], [9.783, 2.932, 9.473], [4.261, 6.503, 5.892], [3.484, 9.581, 9.835], [9.753, 6.549, 13.121], [0.707, 5.04, 6.639], [9.246, 9.387, 11.101], [0.707, 1.94, 7.667], [2.584, 3.893, 11.974], [5.08, 1.998, 7.736], [6.448, 1.028, 12.593], [8.901, 4.564, 22.109], [5.384, 2.082, 19.701], [5.566, 7.271, 19.469], [3.65, 1.977, 23.214], [7.15, 1.978, 23.216], [2.468, 2.342, 19.143], [5.399, 5.926, 23.589], [2.074, 8.796, 18.392], [5.422, 10.037, 20.026], [1.934, 7.394, 19.919], [9.005, 4.868, 19.94], [8.9, 8.792, 17.642], [0.146, 8.7, 21.833], [8.902, 3.122, 23.638], [3.649, 8.7, 21.83], [3.555, 4.588, 18.148], [8.281, 4.338, 13.518], [3.654, 5.978, 21.63], [1.854, 4.881, 19.983], [4.596, 1.9, 17.156], [7.144, 8.698, 21.831], [8.894, 9.812, 22.116], [7.148, 5.98, 21.63], [8.895, 0.678, 23.588], [1.68, 10.331, 16.951], [0.163, 6.382, 19.503], [5.397, 9.816, 22.119], [7.154, 3.449, 21.822], [1.899, 3.119, 23.632], [-0.064, 0.874, 19.45], [9.83, 0.165, 17.525], [8.782, 3.494, 18.306], [8.711, 7.368, 19.259], [0.15, 5.98, 21.629], [5.402, 4.566, 22.107], [5.398, 0.681, 23.595], [0.146, 7.223, 23.219], [8.964, 10.04, 19.929], [3.648, 7.224, 23.219], [0.272, 7.984, 18.103], [8.894, 8.368, 23.643], [5.358, 4.808, 19.984], [8.537, 2.774, 14.726], [2.047, 3.284, 16.437], [7.214, 6.125, 19.589], [0.148, 1.976, 23.213], [1.897, 5.924, 23.585], [3.652, 3.448, 21.82], [1.898, 0.677, 23.586], [0.146, 0.729, 21.629], [5.463, 8.194, 16.24], [7.152, 0.817, 19.483], [7.144, 7.224, 23.22], [1.786, 10.222, 19.892], [5.502, 3.581, 18.251], [1.897, 9.811, 22.114], [5.284, 8.779, 18.205], [3.605, 6.113, 19.526], [7.092, 9.722, 18.154], [8.816, 2.046, 19.831], [0.482, 5.137, 17.916], [9.91, 1.26, 14.912], [3.656, 0.729, 21.632], [1.898, 8.367, 23.642], [3.765, 0.931, 19.565], [3.538, 7.486, 17.998], [7.145, 0.73, 21.632], [0.15, 3.449, 21.818], [5.395, 8.37, 23.648], [1.902, 4.563, 22.107], [8.898, 5.926, 23.587], [5.4, 3.124, 23.634], [7.144, 4.821, 18.11], [6.971, 8.155, 15.265], [7.18, 2.278, 18.004], [3.868, 1.056, 14.718], [10.212, 8.802, 15.664], [4.976, 2.463, 15.472], [4.263, 3.442, 14.004], [7.314, 6.772, 13.99], [0.195, 2.642, 18.382], [8.992, 3.598, 16.31], [7.875, 9.61, 15.664], [6.679, 2.006, 15.072], [0.406, 10.386, 15.692], [5.369, 4.067, 16.196], [7.949, 7.29, 16.612], [1.771, 3.751, 18.063]]}, "run_times": ["melt and quench of 2 cells with the learned potential PET-MAD, 64 runs (160 atoms): 2,167 to 4,503 s each on 4 vCPUs (AMD EPYC, Intel Xeon).", "r²SCAN relaxation, 128 runs (160 atoms): 120 to 863 s each on 16 vCPUs (AMD EPYC, Intel Xeon).", "HSE06 single point, 4 runs (160 atoms): 440 to 1,287 s each on 16 vCPUs (AMD EPYC, Intel Xeon)."]}